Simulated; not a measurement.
{"formula": "Pb3BiV3O12", "space_group": "Cc", "property": "the band gap in LAK, TASK, mTASK or HLE17, semilocal stand-ins for a hybrid", "method": {"name": "a meta-GGA made for gaps, starting from the crystal as relaxed in r²SCAN", "program": "VASP 6.6.1", "settings": {"functional": "TASK"}, "run_in": "TASK", "in_general": "Each meta-GGA is self-consistent on the ground state's structure and magnetic order, without spin–orbit coupling. Against measured gaps, our mean signed errors for s–p semiconductors and for insulators over 4.5 eV were: TASK +0.1 and −0.5 eV, mTASK +0.4 and +0.5, LAK −0.2 and −2.4, HLE17 −0.3 and −1.7, and r²SCAN −0.6 and −2.5. All were low for oxides with empty d shells, and TASK averaged −0.7 in oxides and fluorides. VASP gives the levels, and our own scripts find the band edges. Any check in GPAW calls Libxc through a wrapper of our own for LAK and HLE17, and makes some of its PAW files afresh.", "caveats": ["With Tl, Pb or Bi, TASK's gaps lay 0.9 eV over the measured ones on average in our 15 tests, partly for want of spin–orbit coupling.", "The real crystal is cubic, with Pb and Bi mixed on one site. This is an ordered model of it."]}, "notes": ["With Tl, Pb or Bi, TASK's gaps lay 0.9 eV over the measured ones on average in our 15 tests, partly for want of spin–orbit coupling."], "structure": {"cell": {"a": 10.793, "b": 15.259, "c": 9.339, "beta": 125.29}, "sites": [["Pb", "4a", 0, -0.0011, 0], ["Pb", "4a", 0.0828, 0.4217, 0.3463], ["Pb", "4a", 0.0958, 0.2506, 0.6848], ["Bi", "4a", 0.3375, 0.1646, 0.3456], ["V", "4a", 0.2526, 0.3719, 0.0987], ["V", "4a", 0.3135, 0.0628, 0.9693], ["V", "4a", 0.4429, 0.3104, 0.7148], ["O", "4a", 0.0514, 0.1165, 0.1912], ["O", "4a", 0.068, 0.3469, 0.9228], ["O", "4a", 0.1491, 0.0799, 0.7709], ["O", "4a", 0.2529, 0.3288, 0.5703], ["O", "4a", 0.2594, 0.4041, 0.2769], ["O", "4a", 0.2826, 0.0776, 0.1304], ["O", "4a", 0.3141, 0.4564, 0.037], ["O", "4a", 0.3626, 0.2798, 0.1536], ["O", "4a", 0.3806, 0.0427, 0.4876], ["O", "4a", 0.4449, 0.1335, 0.9941], ["O", "4a", 0.4794, 0.2067, 0.6742], ["O", "4a", 0.4879, 0.3211, 0.9214]], "relaxed_in": "r²SCAN", "starting_structure": "a calculated one from the Materials Project"}, "values": {"band_gap_in_TASK_in_eV": 3.28, "excess_of_the_least_direct_gap_over_the_band_gap_in_TASK_in_eV": 0.08}, "notes_on_the_results": {"notes": ["Band gap in TASK, by VASP, on the structure that r²SCAN gave: 3.28 eV, indirect, from the zone-boundary point k = (1, 0, −0.5) to the zone-boundary point k = (0, 1, 0). The least direct gap is 3.36 eV, at a point near k = (0.03, 1, −0.42). Here k is in the reciprocal axes of the conventional cell.", "Band gap in r²SCAN itself, by our DFT code in the ground state: 2.87 eV, indirect, from the zone-boundary point k = (1, 0, −0.5) to a point near k = (0, 0.5, 0)."]}, "run_times": {"this_calculation": ["VASP, TASK ground state and band-edge search (38 atoms, 3×3×3 k-mesh): 84 min on 16 vCPUs (Intel Xeon)."]}}